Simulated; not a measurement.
{"formula": "Cs2Ag2BaCl6", "space_group": "C2/m", "property": "relaxed structure and formation energy", "method": {"name": "r²SCAN+rVV10", "program": "dft"}, "notes": ["A learned potential took the relaxation's first steps, and DFT finished it. No distortion of lower symmetry was looked for, except any that an order of spins or orbitals brings, so the crystal may be unstable against one.", "The hull is built from a list of measured and predicted phases of these elements, in the same method. Most of those were relaxed by a learned potential and then loosely by DFT, which in a few left the potential's cell as it was.", "In our tests the cohesive energies of 22 transition metals missed by 0.4 eV per atom on average, and a compound carries its elements' errors in proportion.", "A label such as Cl1 counts that element's sites, in the structure's order.", "The formation energy is relative to bcc Cs, fcc Ag, bcc Ba and Cl₂ molecules.", "Our list of phases has no other structure of this formula, so none was compared.", "r²SCAN+rVV10 puts Cu's and Ag's filled d levels too high, so such a compound's gap is typically 1 to 2 eV too narrow, and can close."], "structure": {"cell": {"a": 14.325, "b": 7.583, "c": 7.668, "beta": 116.9}, "sites": [["Cs", "4i", 0.2375, 0, 0.6929], ["Ag", "4i", 0.4263, 0, 0.3025], ["Ba", "2a", 0, 0, 0], ["Cl", "4i", 0.2351, 0, 0.1458], ["Cl", "8j", 0.0578, 0.2614, 0.3281]], "relaxed_in": "r²SCAN+rVV10", "before_relaxation": {"source": "a calculated one from the Alexandria database", "space_group": "C2/m", "cell": {"a": 14.101, "b": 8.014, "c": 8.316, "beta": 118.72}, "sites": [["Cs", "4i", 0.2289, 0, 0.6902], ["Ag", "4i", 0.4439, 0, 0.2921], ["Ba", "2a", 0, 0, 0], ["Cl", "4i", 0.2426, 0, 0.125], ["Cl", "8j", 0.0601, 0.2499, 0.3153]]}}, "values": {"formation_energy_eV_per_atom": -1.843, "energy_above_hull_meV_per_atom": 87, "cohesive_energy_eV_per_atom": 3.48, "band_gap_eV": 3.47, "gap_is_direct": false, "least_direct_gap_eV": 3.57, "density_g_per_cm3": 3.72, "volume_Å3_per_atom": 33.77, "magnetic_order": "none", "dimensions_of_bonding": 3, "is_polar": false, "nearest_neighbours_Å": {"Ag–Cl": 2.44, "Ba–Cl": 3.01, "Cs–Cl": 3.44}, "neighbours": {"Cs": "8 Cl (5 at 3.44 to 3.51 and 3 at 3.95 to 4.18 Å) [2 more Cl at 4.61 Å]", "Ag": "5 Cl (1 at 2.44, 2 at 2.55 and 2 at 3.28 Å) and 1 Ag at 2.80 Å", "Ba": "6 Cl (4 at 3.01 and 2 at 3.03 Å) [BaCl₆ octahedron, angles 81 to 99°]", "Cl1": "1 Ag at 2.44 Å, 1 Ba at 3.03 Å and 4 Cs (1 at 3.49, 2 at 3.95 and 1 at 4.18 Å)", "Cl2": "2 Ag at 2.55 and 3.28 Å, 1 Ba at 3.01 Å and 2 Cs at 3.44 and 3.51 Å"}, "lowest_mixture_of_other_formulas": [{"formula": "CsAgCl2", "space_group": "Cmcm", "share_of_atoms": 0.727, "formation_energy_eV_per_atom": -1.518, "structure_is_from": "the Materials Project"}, {"formula": "BaCl2", "space_group": "Pnma", "share_of_atoms": 0.273, "formation_energy_eV_per_atom": -3.03, "structure_is_from": "the Materials Project"}], "energy_above_that_mixture_meV_per_atom": 87}, "notes_on_the_results": {"notes": ["Through its 5 Cl, Ag shares a face with 1 Ag, and corners with 5 Ba. Through its 6 Cl, Ba shares corners with 10 Ag. That count leaves out Cs.", "No moments survive from a start with parallel spins.", "The band gap is indirect, from the zone-boundary point k = (0, 0, 0.5) to Γ. The least direct gap lies at Γ. Here k is in the reciprocal axes of the conventional cell."], "on_the_method": {"known_error": "On compounds with a large volume per atom in our tests, it missed measured formation enthalpies by 0.06 eV per atom and volumes by 1.7% on average. Its competing phases and elements may have used any of our builds. Put on one zero, their energies agreed within 0.13 meV per atom in nine of ten, but about one magnetic run in fifty ended in another state."}}, "run_times": {"relaxation_and_ground_state": ["The learned potential PET-MAD, first guess at the structure, which DFT may not use (11 atoms): 11 s on 4 vCPUs (AMD EPYC).", "r²SCAN+rVV10 single point (11 atoms, 3×3×3 k-mesh, spin-polarised): 10 s on 4 vCPUs (AMD EPYC).", "r²SCAN+rVV10 single point (11 atoms, 120 k-points): 8 s on 16 vCPUs (Intel Xeon).", "r²SCAN+rVV10 relaxation (11 atoms, 3×3×3 k-mesh, 8 steps): 19 s on 16 vCPUs (Intel Xeon).", "r²SCAN+rVV10 single point with band energies (11 atoms, 3×3×3 k-mesh, bands at 81 k-points): 19 s on 16 vCPUs (Intel Xeon).", "r²SCAN+rVV10 single point with band energies (11 atoms, 3×3×3 k-mesh, bands at 10 k-points): 23 s on 4 vCPUs (Intel Xeon).", "Together these used 15 vCPU-minutes."]}}